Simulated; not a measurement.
{"formula": "GaCr3HfSe8", "space_group": "R3m", "property": "dielectric response", "method": {"name": "r²SCAN finite displacements for the vibrations and the Born charges, by forces and Berry phases, and PBEsol+U (U = 2.8 eV on Cr) perturbation theory for the electronic permittivity, at 0 K, in its magnetic order", "program": "dft", "known_error": "In our tests on magnetic insulators, nearly all with a U, PBEsol's electronic permittivity on its own structures was typically 17% above the measured one (17 crystals, whose mean errors ran from 5 to 40%), and in CrN, where it stood in as it does here, both permittivities were about 35% above those of one measured film."}, "notes": ["The indices and the reflectance, at normal incidence, hold well below the gap and above the vibrations, and the polarisability is by Clausius and Mossotti's relation. A single permittivity is a mean over directions, and the single index and the reflectance follow from the mean electronic permittivity. The principal indices are listed lowest first, and the birefringence is their spread.", "Tensors have x along a and y in the plane of a and b, and a Born tensor is that of the atom at its site's listed position, with a row for each direction of the field. An element's sites are numbered in the structure's order.", "The listed frequencies are harmonic, at Γ and transverse, with each degenerate set given once. Stability away from Γ wasn't calculated.", "The static permittivity is for a cell that keeps its shape, so it leaves out any part from a piezoelectric strain.", "The values leave out spin–orbit coupling.", "The remaining notes are on the crystal's structure and ground state.", "With spin–orbit coupling a gap in r²SCAN is usually too narrow, so it needn't be nearer the real one than the gap without.", "r²SCAN can choose the wrong magnetic order, or give one to a crystal that really has none."], "caution": "Some of these results are doubtful; see the notes after them.", "structure": {"cell": {"a": 7.465, "c": 18.258}, "sites": [["Ga", "3a", 0, 0, 0], ["Cr", "9b", 0.1586, 0.8414, 0.4594], ["Hf", "3a", 0, 0, 0.6058], ["Se", "3a", 0, 0, 0.3826], ["Se", "3a", 0, 0, 0.8662], ["Se", "9b", 0.1557, 0.8443, 0.7123], ["Se", "9b", 0.1647, 0.8353, 0.2012]], "relaxed_in": "r²SCAN", "starting_structure": "a guess, made by putting other elements into another crystal's structure, and relaxing or resizing it with learned potentials"}, "values": {"static_permittivity": 15.3, "electronic_permittivity": 12.2, "ionic_permittivity": 3.13, "refractive_index": 3.49, "principal_refractive_indices": [3.374, 3.547, 3.547], "birefringence": 0.173, "reflectance_below_the_gap": 0.308, "electronic_polarisability_Å3_per_formula_unit": 55.3, "static_permittivity_tensor": [[15.5, 0, 0], [0, 15.5, 0], [0, 0, 14.9]], "electronic_permittivity_tensor": [[12.6, 0, 0], [0, 12.6, 0], [0, 0, 11.4]], "born_charges_e": [{"site": "Ga", "mean": 2.93, "tensor": [[2.73, 0, 0], [0, 2.73, 0], [0, 0, 3.31]]}, {"site": "Cr", "mean": 1.89, "tensor": [[2.64, -0.81, -0.35], [-0.81, 1.7, 0.2], [-0.23, 0.13, 1.32]]}, {"site": "Hf", "mean": 4.1, "tensor": [[3.12, 0, 0], [0, 3.12, 0], [0, 0, 6.05]]}, {"site": "Se1", "mean": -1.02, "tensor": [[-1.29, 0, 0], [0, -1.29, 0], [0, 0, -0.46]]}, {"site": "Se2", "mean": -2.01, "tensor": [[-1.73, 0, 0], [0, -1.73, 0], [0, 0, -2.58]]}, {"site": "Se3", "mean": -1.98, "tensor": [[-2.17, 0.29, 0.09], [0.29, -1.83, -0.05], [0.28, -0.16, -1.95]]}, {"site": "Se4", "mean": -1.24, "tensor": [[-0.94, -0.3, -0.19], [-0.3, -1.29, 0.11], [-0.35, 0.2, -1.48]]}], "infrared_active_frequencies_cm-1": [69, 89, 101, 119, 128, 130, 140, 156, 157, 175, 185, 205, 214, 223, 226, 234, 236, 249, 273, 281, 285], "permittivity_that_each_adds": [0.42, 0.15, 0.05, 0.14, 0.03, 0.01, 0.01, 0.02, 0.34, 0.01, 0.16, 0.02, 0.08, 0.04, 0.08, 0.01, 0.3, 1.13, 0.08, 0.04, 0.01], "other_optical_frequencies_cm-1": [90, 135, 231], "highest_polar_longitudinal_frequency_cm-1": 286}, "ground_state": {"method": "r²SCAN", "program": "dft", "energy_above_hull_meV_per_atom": 8, "magnetic_order": "antiferromagnetic"}, "notes_on_the_results": {"notes": ["Perturbation theory here doesn't take r²SCAN with spin, so the electronic permittivity is PBEsol+U's, on the same structure. HSE06 gave no electronic permittivity. The response to a field didn't converge with the k-points of our usual mesh, and no finer one was run. So PBEsol stood in for HSE06, with a U of 2.8 eV on Cr. In our tests PBEsol+U's value was 8 to 34% above HSE06's in seven magnets, and 81% in one with a narrow gap, so it doesn't compare well with another crystal's in HSE06.", "Of the 3.13 that the ions add to the mean permittivity, 1.13 comes from the vibration at 249 cm⁻¹ (kinetic energy 69% Cr and 24% Se), 0.42 from that at 69 cm⁻¹ (46% Hf, 41% Se and 11% Cr) and 0.34 from that at 157 cm⁻¹ (78% Se and 16% Hf). The polar vibrations' mean frequency, weighted by what each adds and taken over inverse squares, is 134 cm⁻¹.", "The lowest optical vibration's kinetic energy is 46% Hf, 41% Se and 11% Cr, and the highest one's 85% Cr and 14% Se.", "With so narrow a gap the electronic permittivity can be far off.", "For comparison, the crystal was relaxed again and calculated wholly in PBEsol, with a U of 2.8 eV on Cr. Its volume there is 2.1% smaller. Its gap on the k-mesh is then 0.43 eV. That gives a mean electronic permittivity of 12.39 and a static one of 14.9, with the lowest vibration at 64 cm⁻¹. That relaxation, and any run in PBEsol with phonons or Berry phases, count in this record's times, but not in its values.", "A separate calculation in HSE06, on the structure that is given, and free to go on to a finer k-mesh, gave a mean electronic permittivity of 8.78.", "The remaining notes are on the crystal's structure and ground state.", "The ground state's band edges weren't searched for again with spin–orbit coupling, so its gap with that may be too wide.", "Without a U, the gap in r²SCAN of a compound with moments on an open d shell can be several times too narrow."]}, "run_times": {"this_property": ["r²SCAN finite-difference Γ-point phonons with their ground state (26 atoms, 64 k-points, spin-polarised): 10 min on 16 vCPUs (AMD EPYC).", "r²SCAN single point with Berry-phase polarisation, 21 runs (26 atoms, 5×5×5 k-mesh, spin-polarised): 74 s to 8.3 min each on 16 vCPUs, summing to 76 min.", "HSE06 single point (26 atoms, 16 k-points, spin-polarised): 2.5 min on 16 vCPUs (Intel Xeon).", "HSE06 DFPT permittivity and Born charges with their ground state (26 atoms, 16 k-points, spin-polarised): 73 min on 32 vCPUs (Intel Xeon).", "PBEsol+U single point, 6 runs (26 atoms, 25 k-points, spin-polarised): 25 to 80 s each on 4 vCPUs (AMD EPYC), summing to 4.7 min.", "PBEsol+U single point, 3 runs (26 atoms, spin-polarised): from 16 s (64 k-points) to 22 s (128 k-points) on 16 vCPUs, summing to 56 s.", "PBEsol+U search for the lowest filling of the orbitals (26 atoms, 4 k-points, spin-polarised, light settings): 13 s on 4 vCPUs (AMD EPYC).", "PBEsol+U single point with band energies, 4 runs (26 atoms, spin-polarised): from 14 s (64 k-points, bands at 3 k-points) to 57 s (108 k-points, bands at 39 k-points) on 16 vCPUs, summing to 2.7 min.", "PBEsol+U DFPT permittivity and Born charges with their ground state (26 atoms, 64 k-points, further k-points of its own for the field's response, spin-polarised): 6.3 min on 16 vCPUs (Intel Xeon).", "PBEsol+U relaxation (26 atoms, 32 k-points, spin-polarised, 6 steps): 29 s on 16 vCPUs (AMD EPYC).", "PBEsol+U DFPT Γ-point phonons, permittivity and Born charges with their ground state (26 atoms, 108 k-points, further k-points of its own for the field's response, spin-polarised): 57 min on 16 vCPUs (Intel Xeon).", "Together these used 81 vCPU-hours."]}}